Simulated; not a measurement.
{"subject": "A step of wet etching: the Si–Ge bond of SiH(OH)₂–GeH₃, attacked in water by HF₂⁻, with 3 further water molecules", "context": "The cluster is a free molecule that stands for one site of SiGe, with no lattice to hold it. The etchant is met in buffered and dilute HF. Clusters and etchants are crossed systematically, so this needn't be a workable etch, and one step's rate isn't a film's etch rate.", "cluster_smiles": "O[SiH:1](O)[GeH3:2]", "etchant_smiles": "[F-:3].F", "numbered_atoms": "1 is the centre, 2 leaves it, and 3 or an atom like it attacks. Protons on N, O, S and halogens are free to move, so the names are of the starting forms.", "total_charge": -1, "method": {"search": "A learned potential (OrbMol-v2), with a correction for the solvent that we fitted to DFT, searched at random for the complexes, intermediates and saddles, with protons passing directly or by way of the other molecules. It kept only paths on which the named etchant breaks the named bond, though a water may bind the centre too, and which leave the cluster's other bonds whole. So an attack by another of the molecules, on another bond or on a capping group may be faster. Most of that search ran on a quicker network that we taught to copy the potential, which then refined the lowest. All structures are closed shells, so no path by way of radicals, or of the solid's own electrons and holes, was searched.", "structures_and_vibrations": "B3LYP-D4 in PySCF, in a C-PCM continuum of water with SMD's radii (but at least 2 Å for metals), then converged the lowest candidates, followed each saddle downhill to both its ends by relaxations in short steps, and gave the vibrations, by differences of its forces. Its basis is def2-SVP on H to F, and def2-TZVP on heavier atoms without the main groups' f functions, with diffuse functions on N, chalcogens and halogens. Every structure, vibration and energy here is from DFT or beyond. ", "energies": "Final energies are single points by PySCF, in the def2-TZVPD basis with density fitting, in SMD's continuum of water at 25 °C, with SMD18's radii for Br and I and at least 2 Å for each metal. Elements past Kr have def2's scalar-relativistic core potentials, and there is no other relativity, no spin–orbit coupling and no counterpoise correction. The second continuum is C-PCM, with 1.2 times the van der Waals radii (1.32 Å for H, and at least 2.4 Å for metals) and no surface tensions. The values in a vacuum are on the same structures. There most ions with two or more negative charges don't bind their last electrons, which only the basis holds in. CCSD(T) is a composite estimate of its basis limit in a vacuum, with ωB97M-V's solvation energy added: Hartree–Fock in quadruple zeta, MP2's correlation extrapolated from triple and quadruple zeta (both by PySCF), and Psi4's DLPNO-CCSD(T) less its local MP2 in triple zeta, with its normal cut-offs, but for a tight one on pairs and looser ones on triples. The bases are jun-cc-pV(n+d)Z for H, B to F and Al to Cl, cc-pwCVnZ for the d block, and aug-cc-pwCVnZ less its highest diffuse shell for the heavier p block, with core potentials from Cu on. The d block's outer cores and the heavier p block's d shells are correlated, and other cores are frozen. On 14 small reactions of ours, the local approximation was 0.014 eV (0.6% of their mean size) from canonical CCSD(T) on average, and at most 0.04 eV (3%), and bound every complex a little too weakly.", "charges_and_bond_orders": "Charges, Wiberg's bond orders (both in intrinsic atomic orbitals) and frontier levels are ωB97M-V's in SMD. Atoms are numbered by their lines in that point's own structure, and angles are in degrees.", "free_energies": "A free energy adds to each method's energy the zero-point and thermal terms of a rigid rotor and harmonic oscillator, with Grimme's free-rotor entropy for soft modes, at 1 mol/L. Each state is the lowest arrangement that was found for it, with no symmetry number or entropy of conformers, so values are for one bond. Changes of conformer and of hydrogen bonds, the moves of protons away from an intermediate's centre or within the reactants' and products' complexes, and a metal's uptake of water are all taken to be fast.", "barriers_and_rates": "The barrier is the largest rise in free energy along the path, from the separate reactants, their complex, or any intermediate that is reached before that rise's top. B3LYP-D4, with estimated thermal terms, judges which minima off the path are so reached. But where such a minimum seemed deep enough to raise the barrier, and its way in lay within about 30 kJ/mol of that top, ωB97M-V at 25 °C settles it for all methods. Every method's barrier is along the path that is lowest by ωB97M-V, which needn't be its own lowest. Rates are Eyring's, with no tunnelling or recrossing. The continuum is that of pure water at 25 °C at every temperature, which is a rough stand-in for a hot or concentrated bath, and its own entropy is counted in the energy. Bringing molecules together costs a gas's entropy here, so a barrier from the separate reactants probably grows too fast with temperature, by roughly 15 kJ/mol in 100 K, and these rates give no reliable activation energy."}, "known_errors": "These calculations missed their check against measurements, in every method. On 31 measured rates of molecules in water, ωB97M-V's barriers are 13 kJ/mol (17%) off on average, which is over a hundredfold in rate. It orders 49 of 53 clearly different pairs of molecules' rates rightly, but its differences are about as far off as the measured ones are large. Against 19 etch rates of Si, Ge and their compounds, each taken as one site's barrier, it's 27 kJ/mol (30%) off, and orders only 16 of 21 clear pairs rightly, so it doesn't predict selectivities. Its 22 activation energies are 30 kJ/mol (51%) too low on average. No molecule tested an oxidation, fluoride's attack on Si, or any bond of Si or Ge but Si–O, and nothing tested HfO₂, ZrO₂, a low-k film or any III–V compound but AlN. For bonds of Ge, ωB97M-V rightly makes SiGe slower than Si in TMAH, but with a barrier 40 kJ/mol (46%) too high. That of Ge in H₂O₂ is 57 (83%) too high, which wrongly makes it slower than Si there, though it really etches far faster. In our own tests, three new searches in place of the one, with an earlier and less thorough way of following them up, moved 102 barriers by 4 kJ/mol (6%) on average, 13 of them by over 10, and by at most 26. Converging and vibrating the structures again in a triple-zeta basis on every atom moved 21 smaller cases' barriers by 1.2 kJ/mol (1.4%) on average, and by at most 4. The forces leave out the grid's response. Adding it, on a finer grid, moved 34 structures' free energies by 0.3 kJ/mol on average (0.4% of a typical barrier), and by at most 3.", "separate_reactants": {"about": "The zero of every level is the cluster alone at 1 mol/L, and the etchant together with its waters at 1 mol/L, each in the continuum. The etchant's waters are arranged as in a further search, for forms with fewer hydrogen bonds, whose softer vibrations lower the free energy. ", "cluster": {"centre": "Si2", "centre's_charge": 1.28, "centre's_neighbours": [{"atoms": "Si2–Ge4", "group": "GeH₃, which leaves", "length_ang": 2.392, "bond_order": 0.92, "charge": 0.14}, {"atoms": "Si2–O1", "group": "OH", "length_ang": 1.658, "bond_order": 0.75, "charge": -0.91, "hydrogen_bonds_accepted": 0, "angle_from_the_leaving_atom": 110}, {"atoms": "Si2–O3", "group": "OH", "length_ang": 1.658, "bond_order": 0.75, "charge": -0.91, "hydrogen_bonds_accepted": 0, "angle_from_the_leaving_atom": 111}, {"atoms": "Si2–H6", "group": "H", "length_ang": 1.477, "bond_order": 0.89, "charge": -0.18, "angle_from_the_leaving_atom": 115}], "highest_filled_eV": -9.667, "lowest_empty_eV": 0.887}, "etchant_with_its_waters": {"molecules": "HF₂⁻ + 3 H₂O", "highest_filled_eV": -11.33, "imaginary_modes_counted_as_real_per_cm": ["52i"]}}, "mechanism": "associative: the centre takes a new group, and the bond breaks afterwards", "lowest_path_found": [{"point": "the reactants' complex", "molecules": "GeSiH₆O₂ + HF₂⁻ + 3 H₂O", "free_energy_at_25_C_kJ_per_mol": {"ωB97M-V": 21.3, "PBE0-D3(BJ)": 14.6, "r²SCAN-D4": 10.3, "LC-ωPBE-D3(BJ)": 25.6, "CCSD(T)": 26.2, "ωB97M-V in C-PCM": 15.4}, "energy_without_thermal_terms_by_ωB97M-V_kJ_per_mol": -55.9, "centre": "Si2", "centre's_charge": 1.28, "centre's_neighbours": [{"atoms": "Si2–Ge4", "group": "GeH₃, which leaves", "length_ang": 2.403, "bond_order": 0.89, "charge": 0.11}, {"atoms": "Si2–O1", "group": "OH", "length_ang": 1.648, "bond_order": 0.77, "charge": -0.94, "hydrogen_bonds_accepted": 0, "angle_from_the_leaving_atom": 110}, {"atoms": "Si2–O3", "group": "OH", "length_ang": 1.645, "bond_order": 0.78, "charge": -0.94, "hydrogen_bonds_accepted": 0, "angle_from_the_leaving_atom": 111}, {"atoms": "Si2–H11", "group": "H", "length_ang": 1.481, "bond_order": 0.89, "charge": -0.19, "angle_from_the_leaving_atom": 111}]}, {"point": "saddle 1", "what": "Between the two ends of its descents, Si2–F6 forms.", "unstable_mode_per_cm": "83i", "that_mode_mostly_changes": ["Si2–F6"], "free_energy_at_25_C_kJ_per_mol": {"ωB97M-V": 55.4, "PBE0-D3(BJ)": 57.5, "r²SCAN-D4": 47.7, "LC-ωPBE-D3(BJ)": 61.8, "CCSD(T)": 66.0, "ωB97M-V in C-PCM": 56.5}, "energy_without_thermal_terms_by_ωB97M-V_kJ_per_mol": -22.6, "centre": "Si2", "centre's_charge": 1.27, "centre's_neighbours": [{"atoms": "Si2–Ge4", "group": "GeH₃, which leaves", "length_ang": 2.387, "bond_order": 0.91, "charge": 0.14}, {"atoms": "Si2–O1", "group": "OH", "length_ang": 1.682, "bond_order": 0.69, "charge": -0.89, "hydrogen_bonds_accepted": 1, "angle_from_the_leaving_atom": 117}, {"atoms": "Si2–O3", "group": "OH", "length_ang": 1.692, "bond_order": 0.69, "charge": -0.93, "hydrogen_bonds_accepted": 0, "angle_from_the_leaving_atom": 104}, {"atoms": "Si2–F6", "group": "F", "length_ang": 2.311, "bond_order": 0.17, "charge": -0.68, "hydrogen_bonds_accepted": 2, "angle_from_the_leaving_atom": 78}, {"atoms": "Si2–H11", "group": "H", "length_ang": 1.475, "bond_order": 0.88, "charge": -0.19, "angle_from_the_leaving_atom": 119}]}, {"point": "intermediate 1", "what": "an adduct", "molecules": "GeSiH₆O₂F⁻ + HF + 3 H₂O", "free_energy_at_25_C_kJ_per_mol": {"ωB97M-V": 31.8, "PBE0-D3(BJ)": 33.9, "r²SCAN-D4": 25.8, "LC-ωPBE-D3(BJ)": 39.0, "CCSD(T)": 37.8, "ωB97M-V in C-PCM": 25.4}, "energy_without_thermal_terms_by_ωB97M-V_kJ_per_mol": -39.4, "centre": "Si2", "centre's_charge": 1.3, "centre's_neighbours": [{"atoms": "Si2–Ge4", "group": "GeH₃, which leaves", "length_ang": 2.402, "bond_order": 0.89, "charge": 0.12}, {"atoms": "Si2–O1", "group": "OH", "length_ang": 1.68, "bond_order": 0.71, "charge": -0.9, "hydrogen_bonds_accepted": 1, "angle_from_the_leaving_atom": 117}, {"atoms": "Si2–O3", "group": "OH", "length_ang": 1.84, "bond_order": 0.48, "charge": -0.81, "hydrogen_bonds_accepted": 1, "angle_from_the_leaving_atom": 92}, {"atoms": "Si2–F5", "group": "F", "length_ang": 1.79, "bond_order": 0.41, "charge": -0.64, "hydrogen_bonds_accepted": 1, "angle_from_the_leaving_atom": 89}, {"atoms": "Si2–H11", "group": "H", "length_ang": 1.484, "bond_order": 0.85, "charge": -0.23, "angle_from_the_leaving_atom": 124}], "imaginary_modes_counted_as_real_per_cm": ["6i"]}, {"point": "saddle 2", "what": "Between the two ends of its descents, Si2–Ge4 breaks.", "unstable_mode_per_cm": "108i", "that_mode_mostly_changes": ["Si2–Ge4"], "free_energy_at_25_C_kJ_per_mol": {"ωB97M-V": 42.1, "PBE0-D3(BJ)": 43.5, "r²SCAN-D4": 33.5, "LC-ωPBE-D3(BJ)": 67.6, "CCSD(T)": 47.1, "ωB97M-V in C-PCM": 32.2}, "energy_without_thermal_terms_by_ωB97M-V_kJ_per_mol": -32.7, "centre": "Si2", "centre's_charge": 1.61, "centre's_neighbours": [{"atoms": "Si2–Ge4", "group": "GeH₃, which leaves", "length_ang": 3.047, "bond_order": 0.32, "charge": -0.3}, {"atoms": "Si2–O1", "group": "OH", "length_ang": 1.646, "bond_order": 0.75, "charge": -0.9, "hydrogen_bonds_accepted": 1, "angle_from_the_leaving_atom": 88}, {"atoms": "Si2–O3", "group": "OH", "length_ang": 1.666, "bond_order": 0.71, "charge": -0.88, "hydrogen_bonds_accepted": 1, "angle_from_the_leaving_atom": 85}, {"atoms": "Si2–F5", "group": "F", "length_ang": 1.657, "bond_order": 0.54, "charge": -0.63, "hydrogen_bonds_accepted": 0, "angle_from_the_leaving_atom": 175}, {"atoms": "Si2–H11", "group": "H", "length_ang": 1.467, "bond_order": 0.84, "charge": -0.21, "angle_from_the_leaving_atom": 77}]}, {"point": "intermediate 2", "what": "an intermediate with the bond broken and a new group on the centre", "molecules": "SiH₃O₂F + GeH₃⁻ + HF + 3 H₂O", "free_energy_at_25_C_kJ_per_mol": {"ωB97M-V": 18.3, "PBE0-D3(BJ)": 17.4, "r²SCAN-D4": 6.5, "LC-ωPBE-D3(BJ)": 44.9, "CCSD(T)": 22.5, "ωB97M-V in C-PCM": 9.2}, "energy_without_thermal_terms_by_ωB97M-V_kJ_per_mol": -51.9, "centre": "Si2", "centre's_charge": 1.74, "centre's_neighbours": [{"atoms": "Si2–Ge4", "group": "GeH₃, which leaves", "length_ang": 4.318, "bond_order": 0, "charge": -0.34}, {"atoms": "Si2–O1", "group": "OH", "length_ang": 1.616, "bond_order": 0.83, "charge": -0.94, "hydrogen_bonds_accepted": 0, "angle_from_the_leaving_atom": 77}, {"atoms": "Si2–O3", "group": "OH", "length_ang": 1.634, "bond_order": 0.76, "charge": -0.91, "hydrogen_bonds_accepted": 1, "angle_from_the_leaving_atom": 41}, {"atoms": "Si2–F5", "group": "F", "length_ang": 1.622, "bond_order": 0.6, "charge": -0.6, "hydrogen_bonds_accepted": 0, "angle_from_the_leaving_atom": 136}, {"atoms": "Si2–H11", "group": "H", "length_ang": 1.467, "bond_order": 0.85, "charge": -0.21, "angle_from_the_leaving_atom": 113}]}, {"point": "saddle 3", "what": "Between the two ends of its descents, H12 moves from O3 to Ge4, H20 moves from F6 to O9 and H22 moves from O9 to O3.", "unstable_mode_per_cm": "1342i", "that_mode_mostly_changes": ["O3–H12", "Ge4–H12"], "free_energy_at_25_C_kJ_per_mol": {"ωB97M-V": 27.8, "PBE0-D3(BJ)": 22.2, "r²SCAN-D4": 5.3, "LC-ωPBE-D3(BJ)": 45.8, "CCSD(T)": 34.4, "ωB97M-V in C-PCM": 20.5}, "energy_without_thermal_terms_by_ωB97M-V_kJ_per_mol": -30.4, "centre": "Si2", "centre's_charge": 1.7, "centre's_neighbours": [{"atoms": "Si2–Ge4", "group": "GeH₃, which leaves", "length_ang": 4.161, "bond_order": 0, "charge": -0.09}, {"atoms": "Si2–O1", "group": "OH", "length_ang": 1.631, "bond_order": 0.79, "charge": -0.95, "hydrogen_bonds_accepted": 0, "angle_from_the_leaving_atom": 78}, {"atoms": "Si2–O3", "group": "OH", "length_ang": 1.608, "bond_order": 0.86, "charge": -0.99, "hydrogen_bonds_accepted": 1, "angle_from_the_leaving_atom": 39}, {"atoms": "Si2–F5", "group": "F", "length_ang": 1.636, "bond_order": 0.58, "charge": -0.61, "hydrogen_bonds_accepted": 0, "angle_from_the_leaving_atom": 135}, {"atoms": "Si2–H11", "group": "H", "length_ang": 1.472, "bond_order": 0.84, "charge": -0.23, "angle_from_the_leaving_atom": 116}], "other_changing_bonds": [{"atoms": "O3–H12", "length_ang": 1.257, "bond_order": 0.37}, {"atoms": "Ge4–H12", "length_ang": 1.838, "bond_order": 0.56}, {"atoms": "F6–H20", "length_ang": 1.082, "bond_order": 0.47}, {"atoms": "O9–H20", "length_ang": 1.284, "bond_order": 0.36}]}, {"point": "the products' complex", "molecules": "SiH₃O₂F + GeH₄ + F⁻ + 3 H₂O", "free_energy_at_25_C_kJ_per_mol": {"ωB97M-V": -86.1, "PBE0-D3(BJ)": -73.1, "r²SCAN-D4": -91.6, "LC-ωPBE-D3(BJ)": -73.0, "CCSD(T)": -79.0, "ωB97M-V in C-PCM": -90.0}, "energy_without_thermal_terms_by_ωB97M-V_kJ_per_mol": -156.3, "centre": "Si2", "centre's_charge": 1.71, "centre's_neighbours": [{"atoms": "Si2–Ge4", "group": "GeH₄, which leaves", "length_ang": 4.351, "bond_order": 0, "charge": 0.39}, {"atoms": "Si2–O1", "group": "OH", "length_ang": 1.616, "bond_order": 0.83, "charge": -0.95, "hydrogen_bonds_accepted": 0}, {"atoms": "Si2–O3", "group": "OH", "length_ang": 1.626, "bond_order": 0.81, "charge": -0.94, "hydrogen_bonds_accepted": 0}, {"atoms": "Si2–F5", "group": "F", "length_ang": 1.63, "bond_order": 0.59, "charge": -0.6, "hydrogen_bonds_accepted": 0}, {"atoms": "Si2–H11", "group": "H", "length_ang": 1.466, "bond_order": 0.86, "charge": -0.21}]}], "barrier": {"at_25_C_kJ_per_mol": {"ωB97M-V": 55.4, "PBE0-D3(BJ)": 57.5, "r²SCAN-D4": 47.7, "LC-ωPBE-D3(BJ)": 67.6, "CCSD(T)": 66.0, "ωB97M-V in C-PCM": 56.5}, "range_over_the_methods_kJ_per_mol": 19.9, "that_range_as_percent_of_ωB97M-V's_barrier": 36, "by_ωB97M-V_it_runs": "from the separate reactants to saddle 1", "its_parts_by_ωB97M-V_kJ_per_mol": {"energy_in_a_vacuum": -71.4, "the_continuum": 48.8, "zero_point_energy": 14.7, "thermal_enthalpy": -6.9, "minus_T_times_entropy": 70.1}, "the_same_rise_by_the_structures'_B3LYP-D4_kJ_per_mol": 62.3}, "rates": [{"celsius": 25, "barrier_by_ωB97M-V_kJ_per_mol": 55.4, "log10_of_the_rate_per_second_with_1_mol_per_L_of_etchant": {"ωB97M-V": 3.1, "PBE0-D3(BJ)": 2.7, "r²SCAN-D4": 4.4, "LC-ωPBE-D3(BJ)": 1.0, "CCSD(T)": 1.2, "ωB97M-V in C-PCM": 2.9}, "log10_of_the_dilute_rate_constant_from_the_separate_reactants_by_ωB97M-V_L_per_mol_s": 3.1}, {"celsius": 80, "barrier_by_ωB97M-V_kJ_per_mol": 67.7, "log10_of_the_rate_per_second_with_1_mol_per_L_of_etchant": {"ωB97M-V": 2.8, "PBE0-D3(BJ)": 2.5, "r²SCAN-D4": 4.0, "LC-ωPBE-D3(BJ)": 1.1, "CCSD(T)": 1.3, "ωB97M-V in C-PCM": 2.7}}], "net_reaction": {"about": "That bond's reaction with the neutral reagent, between separate molecules in the continuum with no explicit water, each at 1 mol/L but for water, which is pure. Against eight measured equilibria, ωB97M-V's net reactions are 28 kJ/mol (109%) too favourable for the four in which HF replaces a borate's OH, and 6 (47%) off on average for the rest. Against the NBS tables (Wagman et al., J. Phys. Chem. Ref. Data 11, Suppl. 2, 1982), ωB97M-V in SMD hydrates a lone HF 14 kJ/mol (43%) too weakly, and a water 4 kJ/mol (16%) too strongly, which by itself makes the side with HF too high.", "smiles": "F + O[SiH](O)[GeH3] >> O[SiH](O)F + [GeH4]", "free_energy_at_25_C_kJ_per_mol": {"ωB97M-V": -149.4, "PBE0-D3(BJ)": -131.7, "r²SCAN-D4": -147.5, "LC-ωPBE-D3(BJ)": -139.3, "CCSD(T)": -146.2, "ωB97M-V in C-PCM": -151.3}, "energy_without_thermal_terms_by_ωB97M-V_kJ_per_mol": -141.1}, "starts_in_the_search": 9175, "series": ["Si–GeH₃, with H or OH on the centre, in which what changes is the number of OH groups on the centre", "SiH(OH)₂–GeH₃ with each etchant"], "structures_ang": {"the separate cluster": ["O -0.442 -1.701 1.087", "Si 0.398 -0.875 -0.080", "O 1.960 -0.558 0.377", "Ge -0.744 1.148 -0.652", "H -0.823 -1.207 1.831", "H 0.532 -1.844 -1.187", "H 2.138 0.203 0.952", "H -0.826 2.081 0.575", "H -0.011 1.902 -1.780", "H -2.182 0.850 -1.123"], "the reactants' complex": ["O -1.993 1.207 1.210", "Si -0.583 1.114 2.059", "O -0.221 -0.408 2.566", "Ge 1.215 2.048 0.768", "F -2.082 -0.036 -1.084", "F -2.062 -2.288 -0.545", "O 0.022 0.114 -2.704", "O 0.389 -2.239 0.732", "O 1.969 -1.108 -1.217", "H -2.034 0.774 0.315", "H -0.818 1.899 3.293", "H 0.045 -1.092 1.884", "H 1.545 3.480 1.252", "H 2.517 1.223 0.886", "H 0.870 2.151 -0.733", "H 1.299 -0.641 -1.778", "H -0.784 0.089 -2.130", "H -2.092 -1.270 -0.796", "H 0.983 -1.845 0.046", "H -0.209 -0.414 -3.483", "H 2.495 -0.399 -0.816", "H -0.469 -2.360 0.275"], "saddle 1": ["O 1.377 0.481 -0.656", "Si 1.106 1.305 0.785", "O 1.887 2.768 0.450", "Ge -1.147 1.952 1.236", "F -0.208 -3.552 -1.236", "F 0.119 -0.715 1.320", "O -1.385 -1.581 -0.579", "O -0.831 0.404 -2.413", "O 1.631 -2.859 0.851", "H -0.738 -2.685 -0.973", "H 1.948 0.850 1.907", "H 1.444 3.376 -0.160", "H -1.390 3.460 0.965", "H -2.189 1.180 0.401", "H -1.497 1.717 2.724", "H 1.219 -0.473 -0.571", "H -0.860 -1.223 0.201", "H -1.290 -0.890 -1.281", "H -1.407 1.172 -2.276", "H -0.013 0.613 -1.909", "H 1.119 -3.241 0.115", "H 1.106 -2.059 1.101"], "intermediate 1": ["O 0.484 0.789 -0.299", "Si -0.361 -0.638 -0.573", "O -1.460 0.193 -1.793", "Ge -2.206 -1.122 0.886", "F 0.706 -1.581 0.510", "F -0.651 0.779 -3.936", "O 1.392 2.129 -2.567", "O 2.255 1.120 1.802", "O 1.238 -1.103 3.099", "H 1.149 0.806 0.429", "H 0.064 -1.521 -1.687", "H -1.980 0.937 -1.451", "H -3.403 -0.150 0.718", "H -2.781 -2.541 0.640", "H -1.819 -1.083 2.387", "H -1.030 0.507 -2.960", "H 1.119 1.702 -1.722", "H 0.761 1.751 -3.210", "H 1.975 0.377 2.389", "H 3.179 0.930 1.583", "H 0.961 -1.378 2.196", "H 0.408 -0.905 3.559"], "saddle 2": ["O -0.234 -1.428 -0.069", "Si 1.230 -1.180 0.642", "O 1.506 0.305 1.347", "Ge 2.140 0.184 -1.926", "F 0.876 -1.951 2.065", "F -3.049 1.119 -0.601", "O -1.285 -0.242 -2.256", "O -0.655 1.308 2.806", "O -2.315 -0.177 1.274", "H -0.488 -0.996 -0.928", "H 2.364 -2.010 0.224", "H -0.587 1.024 3.730", "H 1.204 0.961 -2.968", "H 3.403 1.140 -2.091", "H 2.631 -0.938 -2.944", "H 1.776 0.981 0.705", "H -0.598 0.352 -2.608", "H -1.921 0.342 -1.792", "H -2.744 0.580 0.239", "H 0.175 0.993 2.379", "H -1.796 0.395 1.903", "H -1.632 -0.763 0.869"], "intermediate 2": ["O 2.013 2.035 -0.784", "Si 1.623 1.117 -2.054", "O 0.286 0.204 -1.831", "Ge -2.050 1.229 0.214", "F 2.784 0.018 -2.333", "F 1.757 -1.439 1.561", "O 1.374 1.256 1.653", "O -2.080 -2.474 0.467", "O 0.474 -2.108 -0.330", "H 1.792 1.738 0.153", "H 1.576 1.957 -3.255", "H -0.489 0.595 -1.300", "H -1.396 1.615 1.630", "H -3.186 2.346 0.288", "H -2.976 0.075 0.843", "H -2.144 -2.908 1.333", "H 0.404 1.369 1.687", "H 1.514 0.283 1.683", "H -2.425 -1.569 0.617", "H 1.187 -1.744 0.725", "H -0.464 -2.270 -0.034", "H 0.425 -1.326 -0.931"], "saddle 3": ["O 1.945 2.102 -0.813", "Si 1.540 1.073 -2.012", "O 0.215 0.207 -1.735", "Ge -1.952 1.177 0.248", "F 2.778 0.020 -2.200", "F 1.747 -1.418 1.487", "O 1.495 1.268 1.696", "O -2.089 -2.568 0.449", "O 0.446 -2.061 -0.382", "H 1.796 1.811 0.131", "H 1.522 1.850 -3.263", "H -0.679 0.648 -0.968", "H -1.401 1.661 1.649", "H -2.954 2.351 -0.061", "H -2.982 0.088 0.760", "H -2.120 -2.999 1.318", "H 0.540 1.417 1.814", "H 1.589 0.288 1.666", "H -2.466 -1.681 0.599", "H 1.148 -1.722 0.639", "H -0.474 -2.275 -0.074", "H 0.357 -1.237 -0.948"], "the products' complex": ["O 1.522 0.281 -1.050", "Si 0.720 1.681 -1.139", "O -0.440 1.725 -2.277", "Ge 2.405 0.043 2.523", "F 0.005 1.962 0.299", "F 0.217 -1.833 -1.297", "O -0.980 -1.690 1.014", "O -3.129 -0.280 0.080", "O -1.816 -0.543 -2.377", "H 1.022 -0.605 -1.150", "H 1.653 2.794 -1.342", "H 2.747 -1.181 1.657", "H 0.881 0.127 2.717", "H 3.078 -0.100 3.901", "H 2.906 1.325 1.838", "H -2.367 -0.745 0.513", "H -0.482 -1.778 0.154", "H -0.399 -1.169 1.589", "H -3.053 0.643 0.365", "H -1.082 -1.126 -2.047", "H -2.395 -0.436 -1.587", "H -1.012 0.903 -2.384"]}, "run_times": ["search by a learned potential (OrbMol-v2) plus a model of solvation, 2 runs (12 to 22 atoms): 333 to 1,232 s each on 16 vCPUs (AMD EPYC, Intel Xeon).", "convergence of saddles, with the descents to their ends, by B3LYP-D4 in C-PCM water, in PySCF, 3 runs (22 atoms): 465 to 591 s each on 8 vCPUs (AMD EPYC, Intel Xeon).", "relaxation of the lowest candidates by B3LYP-D4 in C-PCM water, in PySCF, 5 runs (22 atoms): 34 to 348 s each on 8 vCPUs (AMD EPYC, Intel Xeon).", "vibrations by B3LYP-D4 in C-PCM water, in PySCF, 7 runs (22 atoms): 398 to 608 s each on 16 vCPUs (AMD EPYC, Intel Xeon).", "search by a learned potential (OrbMol-v2) plus a model of solvation, 4 runs (2 to 10 atoms): 11 to 215 s each on 4 vCPUs (AMD EPYC).", "relaxation of the lowest candidates by B3LYP-D4 in C-PCM water, in PySCF, 5 runs (2 to 12 atoms): 12 to 105 s each on 4 vCPUs (AMD EPYC).", "vibrations by B3LYP-D4 in C-PCM water, in PySCF, 5 runs (2 to 12 atoms): 7 to 189 s each on 4 vCPUs (AMD EPYC).", "def2-TZVPD single points in PySCF, in four functionals in SMD water, and in ωB97M-V also in C-PCM and a vacuum, 12 runs (2 to 22 atoms): 11 to 770 s each on 4 vCPUs (AMD EPYC, Intel Xeon)."]}